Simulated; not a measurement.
{"formula": "GdNiBC", "space_group": "P4/nmm", "property": "electric field gradients and quadrupole couplings", "method": {"name": "r²SCAN", "program": "our DFT code", "known_error": "In our tests on 74 crystals, none a known magnet or with a U, 83 quadrupole couplings lay typically 10% from the measured ones, but small ones can be far off, and in four salts with nearly degenerate d orbitals Fe's Mössbauer splittings were mostly 1.6 to 3 times too large."}, "notes": ["The gradients are for atoms at rest. Vzz is the tensor's principal value of largest size. A coupling is the size of eQVzz/h, for the isotope's tabulated quadrupole moment Q (Stone, IAEA, INDC(NDS)-0833, 2021).", "Spin–orbit coupling is left out, which can move the gradients at and beside Gd. In our tests it moved some heavy elements' by next to nothing, and Bi's in Bi₂Se₃ by over half.", "The gradient at Ni is less sure than the known error says. In our repeats of gradients over 0.3 × 10²¹ V/m² that passed our other checks, our DFT code's and VASP's sizes differed by over a quarter at 17 of 48 sites of Ni and 12 of 44 of Ir, against 4% of all others.", "The gradient at Gd is less sure than the known error says: in our tests on three metals, Gd's was 0.4 to 1.6 times the measured one.", "The gradients are those of the magnetic state, whose order, uneven filling of the orbitals or slight distortion can give a site a gradient or an asymmetry that the structure's symmetry forbids. Where it makes a site's atoms differ, the largest is given. An NQR line leaves out the hyperfine field of that order, which would split it.", "The remaining notes are on the crystal's structure and ground state.", "r²SCAN can choose the wrong magnetic order in a metal."], "caution": "Some of these results are doubtful; see the notes after them.", "structure": {"origin_choice": 2, "cell": {"a": 3.618, "c": 7.527}, "sites": [["Gd", "2c", 0.25, 0.25, 0.3319], ["Ni", "2a", 0.75, 0.25, 0], ["B", "2c", 0.25, 0.25, 0.8588], ["C", "2c", 0.25, 0.25, 0.6602]], "relaxed_in": "r²SCAN", "starting_structure": "a calculated one, made by putting other elements into a structure from the Materials Project or the Crystallography Open Database and relaxing it with the learned potential PET-OMat"}, "values": {"sites": {"Gd": {"Vzz_1e21_V_per_m2": 8.55, "asymmetry": 0.0, "isotope": "155Gd", "quadrupole_coupling_size_MHz": 262, "highest_NQR_line_MHz": 131}, "Ni": {"Vzz_1e21_V_per_m2": 2.8, "asymmetry": 0.0, "isotope": "61Ni", "quadrupole_coupling_size_MHz": 11.0, "highest_NQR_line_MHz": 5.49}, "B": {"Vzz_1e21_V_per_m2": -1.62, "asymmetry": 0.0, "Vzz_axis": "along c (towards a neighbouring C)", "isotope": "11B", "quadrupole_coupling_size_MHz": 1.59, "highest_NQR_line_MHz": 0.796}, "C": {"Vzz_1e21_V_per_m2": -1.78, "asymmetry": 0.0}}}, "ground_state": {"method": "r²SCAN", "program": "our DFT code", "energy_above_hull_meV_per_atom": 0, "magnetic_order": "ferromagnetic", "kind_of_order_is_decided_in_this_method": false}, "notes_on_the_results": {"notes": ["By Löwdin's projections, B's p orbital along the axis of Vzz holds 0.98 electrons, and the two across it 0.85 each on average. These counts move charge from anions to cations, so they compare only between sites with like neighbours, and to about 0.03 electron. In our tests an imbalance of under 0.2 electron followed the gradient poorly.", "At Gd, Ni and C, a coarser mesh of k-points may change the gradient by up to a quarter, or by 0.04 × 10²¹ V/m² where it is small.", "The remaining notes are on the crystal's structure and ground state.", "The magnetic order is undecided, since the lowest states are too close to rank with confidence."]}, "run_times": {"this_property": ["Our DFT code, r²SCAN single point with electric field gradients, 2 runs (8 atoms, spin-polarised): 59 s (4,046 k-points) and 76 s (1,960 k-points) on 16 vCPUs (Intel Xeon).", "Our DFT code, r²SCAN single point (8 atoms, 1,024 k-points, spin-polarised): 57 s on 4 vCPUs (Intel Xeon).", "Together these used 40 vCPU-minutes."]}}